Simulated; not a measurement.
{"material": "Immm V₃B₄(001) on I4/mmm TiGa₃(001)", "family": "joints between two conductors", "design": {"substrate": "TiGa3", "film": "V3B4", "fit": 1}, "method": "One abrupt interface between two stoichiometric slabs in vacuum, at 0 K, with the film strained to the substrate. Indices are on the axes of each space group's standard setting. Each crystal was relaxed beforehand in r²SCAN+rVV10 in VASP. The learned potential PET-MAD ranked its faces and endings, and with D3 chose the arrangement, and but for magnetic metals and some other magnets set the film's thinning and inner displacements and each slab's far face, which DFT holds as they are. r²SCAN+rVV10 in our DFT code (PAW, 480 eV, dipole correction) relaxed up to 6 Å on each side of the interface, and the same atoms of each slab alone, for up to three pairs of endings. The values are those of the pair with the highest work of separation less the cost of its two cuts, which is the potential's less what the bare slabs gain in DFT.", "check_against_measurements": {"summary": "The works were compared with published values for 30 pairs. The 6 pairs of solid elements, whose values rest on estimated surface energies, were 0.27 J/m² off (root mean square), but the 24 of a metal on a carbide, nitride or boride, mostly measured as liquid drops and then raised by 28% (the median by which the solid metals' calculated surface energies exceed their liquids' measured surface tensions), were 1.3 J/m² too high on average, and their differences hardly beat predicting none (1.15 against 1.26 J/m²). The work functions of 41 faces, nearly all of elements, were 0.31 eV off, and 0.11 eV too low on average. Works between other compounds, and the distance, are unchecked. About a fifth of the library was added after this comparison: most of its magnets, ordered alloys and semimetals, every crystal of over 24 atoms, and those with Pr, Nd or a noble gas.", "properties": {"work of separation": {"bar": "missed, with an error in a change of 1.18 J/m², against a bar of 0.45 and 1.44 for predicting no change", "least_change_taken_as_resolved": "1.45 J/m²"}, "contact potential": {"bar": "missed, with an error in a change of 0.41 eV, against a bar of 0.30 and 0.82 for predicting no change", "least_change_taken_as_resolved": "0.45 eV"}}}, "warnings": ["Nothing tests how far the two crystals would react in time, or whether this interface could be grown. Other faces, endings or oxygen contents can give very different values."], "caution": "Some of these results are doubtful; see the notes after them.", "substrate": {"formula": "TiGa3", "space_group": "I4/mmm", "lattice_lengths_A": [3.751, 3.751, 8.709], "face": "(001)", "cells_in_the_ending": 1, "outer_planes_before_relaxing": "TiGa, Ga₂ at 2.2 Å", "on_the_relaxed_bare_face": "each element's outermost atom lies at a depth of 0.0 Å for Ga and 0.3 Å for Ti", "bare_work_function_eV": 4.34}, "film": {"formula": "V3B4", "space_group": "Immm", "lattice_lengths_A": [2.967, 3.022, 13.148], "face": "(001)", "cells_in_the_ending": 1, "outer_planes_before_relaxing": "V, B at 0.7 Å, B at 1.6 Å, V at 2.5 Å", "on_the_relaxed_bare_face": "each element's outermost atom lies at a depth of 0.0 Å for V and 0.6 Å for B", "note": "The lattice lengths are the unstrained crystal's, and the bare levels the strained film's.", "bare_work_function_eV": 4.15}, "fit": "8 cells of V₃B₄(001) on 5 of TiGa₃(001), with [1-10] along [120], in 70.3 Å² and 172 atoms; the film is strained by −0.1% and −1.9% in the plane and +0.5% along its normal", "values": {"work_of_separation_J_per_m2": 4.31, "shortest_distance_across_A": 2.3, "contact_potential_eV": -0.19}, "standard_errors": {}, "definitions": {"work_of_separation_J_per_m2": "The energy to part the interface into two relaxed slabs, with the film still strained.", "shortest_distance_across_A": "The shortest distance between an atom of the substrate and one of the film.", "contact_potential_eV": "The film's work function less the substrate's, on the bare faces that join."}, "search": ["the learned potential PET-MAD, with D3's dispersion, relaxed 32 placings of 2 pairs of endings, and has a work of separation of 4.73 J/m² for this one", "TiGa₃ ends, before relaxing and in one cell of its face, in TiGa, Ga₂ at 2.2 Å", "V₃B₄ ends, before relaxing and in one cell of its face, in V, B at 0.7 Å, B at 1.6 Å, V at 2.5 Å"], "other_endings": ["in the same DFT with TiGa₃ ending in Ga₂, TiGa at 2.2 Å, which ranks 0.57 J/m² behind: contact potential −0.46 eV and work of separation 3.73 J/m², with a bare work function of 4.62 eV for TiGa₃ and V–Ga nearest across (its joined cell's furthest atom, of Ga, moved 0.33 Å)"], "bonding": "shortest distance across 2.30 Å (B–Ga, the film's atom first); contacts within 1.17 times their covalent radii and 0.7 Å of both atoms' shortest: B–Ga 4.3 per nm² at 2.30–2.35 Å, B–Ti 7.1 per nm² at 2.39–2.56 Å, V–Ga 19.9 per nm² at 2.51–2.78 Å, V–Ti 28.4 per nm² at 2.56–3.12 Å", "structure": {"cell_A": [[3.751, 7.501, 0.0], [-7.501, 3.751, 0.0], [0.0, 0.0, 38.4]], "symbols": "Ga Ga Ti Ga Ga Ga Ti Ga Ga Ga Ti Ga Ga Ga Ti Ga Ga Ga Ti Ga Ga Ga Ti Ga Ga Ga Ti Ga Ga Ga Ti Ga Ga Ga Ti Ga Ga Ga Ti Ga Ga Ga Ti Ga Ga Ga Ti Ga Ga Ga Ti Ga Ga Ga Ti Ga Ga Ga Ti Ga V B B V B B V V B B V B B V V B B V B B V V B B V B B V V B B V B B V V B B V B B V V B B V B B V V B B V B B V V B B V B B V V B B V B B V V B B V B B V V B B V B B V V B B V B B V V B B V B B V V B B V B B V V B B V B B V", "substrate_atoms": 60, "positions_from_the_learned_potential_A": [[-1.88, 7.5, 7.02], [0.0, 5.63, 7.02], [0.0, 7.5, 9.26], [-1.87, 5.62, 9.15], [0.0, 5.63, 11.36], [-1.87, 7.5, 11.36], [-1.85, 5.62, 13.53], [0.03, 7.54, 13.43], [-1.73, 7.5, 15.45], [0.21, 5.64, 15.72], [-2.93, 3.51, 18.21], [-1.87, 5.57, 17.18], [-5.63, 3.75, 7.02], [-3.75, 1.88, 7.02], [-3.75, 3.75, 9.26], [-1.87, 9.37, 9.15], [-3.75, 1.88, 11.36], [-5.63, 3.75, 11.36], [-1.89, 9.42, 13.55], [-3.75, 3.74, 13.52], [-5.7, 3.75, 15.76], [-3.81, 1.96, 15.84], [-3.95, 6.58, 18.28], [-2.77, 8.61, 17.35], [1.88, 3.75, 7.02], [-3.75, 5.63, 7.02], [-3.75, 7.5, 9.26], [-5.62, 5.62, 9.15], [-3.75, 5.63, 11.36], [1.88, 3.75, 11.36], [-5.6, 5.62, 13.51], [-3.77, 7.51, 13.53], [-5.62, 7.38, 16.1], [-3.87, 5.6, 15.61], [2.54, 5.91, 18.12], [-5.59, 3.06, 18.4], [1.88, 7.5, 7.02], [-3.75, 9.38, 7.02], [-3.75, 11.25, 9.26], [1.88, 5.62, 9.15], [-3.75, 9.38, 11.36], [1.88, 7.5, 11.36], [1.82, 5.61, 13.54], [-0.01, 0.02, 13.43], [1.81, 7.65, 15.81], [-3.94, 9.5, 15.45], [0.88, 1.84, 18.16], [0.12, 4.64, 18.4], [-1.88, 3.75, 7.02], [0.0, 1.88, 7.02], [0.0, 3.75, 9.26], [-1.87, 1.87, 9.15], [0.0, 1.88, 11.36], [-1.87, 3.75, 11.36], [-1.86, 1.86, 13.54], [0.02, 3.73, 13.55], [-1.9, 3.64, 15.57], [-0.0, 1.88, 15.57], [-0.52, 7.62, 18.1], [-1.77, 1.03, 18.36], [-3.76, 6.62, 31.38], [-4.69, 4.74, 30.85], [-5.16, 6.15, 29.88], [-3.28, 5.21, 28.98], [-5.16, 6.15, 28.15], [-4.69, 4.74, 27.22], [-2.82, 3.8, 26.53], [-1.88, 5.68, 24.9], [-2.82, 3.81, 24.22], [-3.28, 5.21, 23.28], [-5.15, 6.15, 22.43], [-3.27, 5.21, 21.54], [-2.81, 3.81, 20.61], [-4.7, 4.75, 19.99], [-5.63, 2.86, 31.38], [-2.82, 8.49, 30.85], [-3.29, 9.9, 29.88], [-1.41, 8.96, 28.98], [-3.28, 9.9, 28.15], [-2.82, 8.49, 27.22], [-0.94, 7.55, 26.53], [-3.75, 1.93, 24.9], [-0.94, 7.55, 24.22], [-1.41, 8.95, 23.29], [-3.28, 9.9, 22.44], [-1.42, 8.94, 21.56], [-0.96, 7.55, 20.58], [-2.82, 8.51, 19.92], [-2.82, 3.8, 31.38], [-3.76, 1.92, 30.85], [-4.22, 3.33, 29.88], [-2.35, 2.4, 28.98], [-4.22, 3.33, 28.15], [-3.75, 1.93, 27.22], [-1.88, 0.99, 26.53], [-0.94, 2.87, 24.9], [-1.88, 0.99, 24.22], [-2.35, 2.4, 23.3], [-4.22, 3.33, 22.44], [-2.34, 2.41, 21.58], [-1.87, 0.99, 20.72], [-3.74, 1.93, 20.0], [-0.01, 4.74, 31.38], [-0.94, 2.86, 30.85], [-1.41, 4.27, 29.88], [0.47, 3.33, 28.98], [-1.41, 4.27, 28.15], [-0.94, 2.86, 27.22], [0.93, 1.93, 26.53], [1.87, 3.8, 24.9], [0.94, 1.93, 24.23], [0.47, 3.33, 23.3], [-1.41, 4.27, 22.44], [0.47, 3.33, 21.58], [0.93, 1.93, 20.64], [-0.94, 2.86, 19.98], [-0.94, 7.55, 31.38], [-1.88, 5.68, 30.85], [-2.35, 7.08, 29.88], [-0.47, 6.15, 28.98], [-2.35, 7.08, 28.15], [-1.88, 5.68, 27.22], [-0.0, 4.74, 26.53], [0.94, 6.62, 24.9], [-0.0, 4.74, 24.22], [-0.48, 6.15, 23.29], [-2.35, 7.08, 22.41], [-0.49, 6.16, 21.56], [-0.02, 4.74, 20.71], [-1.88, 5.67, 19.89], [-1.88, 0.99, 31.38], [0.93, 6.61, 30.85], [0.46, 8.02, 29.88], [2.34, 7.08, 28.98], [0.47, 8.02, 28.15], [0.93, 6.62, 27.22], [2.81, 5.68, 26.53], [-0.0, 0.05, 24.9], [2.81, 5.68, 24.22], [2.34, 7.08, 23.3], [0.46, 8.02, 22.44], [2.35, 7.07, 21.58], [2.82, 5.68, 20.6], [0.94, 6.61, 20.0], [0.93, 1.93, 31.38], [-0.0, 0.05, 30.85], [-0.47, 1.46, 29.88], [-6.1, 4.27, 28.98], [-0.47, 1.46, 28.15], [-0.0, 0.05, 27.22], [-5.63, 2.87, 26.53], [-4.69, 4.74, 24.9], [-5.63, 2.86, 24.22], [-6.1, 4.27, 23.3], [-0.47, 1.46, 22.45], [-6.1, 4.28, 21.58], [-5.64, 2.86, 20.71], [-0.01, 0.06, 20.0], [2.81, 5.68, 31.38], [1.87, 3.8, 30.85], [1.4, 5.21, 29.88], [-4.22, 8.02, 28.98], [1.4, 5.21, 28.15], [1.87, 3.8, 27.22], [-3.75, 6.62, 26.53], [-2.82, 8.49, 24.9], [-3.75, 6.62, 24.21], [-4.22, 8.02, 23.28], [1.4, 5.21, 22.44], [-4.21, 8.03, 21.55], [-3.74, 6.62, 20.61], [1.87, 3.8, 20.0]], "relaxed_positions_A": [[-1.88, 7.5, 7.02], [0.0, 5.63, 7.02], [0.0, 7.5, 9.26], [-1.87, 5.62, 9.15], [0.0, 5.63, 11.36], [-1.87, 7.5, 11.36], [-1.82, 5.62, 13.55], [0.05, 7.53, 13.48], [-1.75, 7.52, 15.47], [0.2, 5.65, 15.73], [-2.95, 3.52, 18.2], [-1.89, 5.59, 17.21], [-5.63, 3.75, 7.02], [-3.75, 1.88, 7.02], [-3.75, 3.75, 9.26], [-1.87, 9.37, 9.15], [-3.75, 1.88, 11.36], [-5.63, 3.75, 11.36], [-1.87, 9.4, 13.55], [-3.72, 3.74, 13.53], [-5.64, 3.77, 15.73], [-3.78, 1.95, 15.81], [-4.01, 6.54, 18.29], [-2.79, 8.57, 17.43], [1.88, 3.75, 7.02], [-3.75, 5.63, 7.02], [-3.75, 7.5, 9.26], [-5.62, 5.62, 9.15], [-3.75, 5.63, 11.36], [1.88, 3.75, 11.36], [-5.6, 5.61, 13.51], [-3.76, 7.5, 13.53], [-5.64, 7.38, 16.03], [-3.83, 5.63, 15.57], [2.52, 5.92, 18.12], [-5.62, 3.08, 18.41], [1.88, 7.5, 7.02], [-3.75, 9.38, 7.02], [-3.75, 11.25, 9.26], [1.88, 5.62, 9.15], [-3.75, 9.38, 11.36], [1.88, 7.5, 11.36], [1.86, 5.6, 13.58], [0.0, 0.01, 13.46], [1.84, 7.64, 15.86], [-3.86, 9.48, 15.48], [0.85, 1.87, 18.18], [0.09, 4.66, 18.45], [-1.88, 3.75, 7.02], [0.0, 1.88, 7.02], [0.0, 3.75, 9.26], [-1.87, 1.87, 9.15], [0.0, 1.88, 11.36], [-1.87, 3.75, 11.36], [-1.84, 1.87, 13.56], [0.03, 3.72, 13.56], [-1.87, 3.65, 15.59], [0.01, 1.85, 15.59], [-0.49, 7.61, 18.11], [-1.77, 1.04, 18.43], [-3.78, 6.62, 31.45], [-4.71, 4.74, 30.92], [-5.18, 6.15, 29.95], [-3.3, 5.21, 29.05], [-5.18, 6.15, 28.22], [-4.71, 4.74, 27.28], [-2.84, 3.8, 26.6], [-1.9, 5.68, 24.96], [-2.84, 3.81, 24.28], [-3.3, 5.21, 23.34], [-5.18, 6.15, 22.48], [-3.29, 5.21, 21.59], [-2.83, 3.81, 20.66], [-4.72, 4.76, 20.04], [-5.65, 2.87, 31.45], [-2.84, 8.49, 30.92], [-3.31, 9.9, 29.95], [-1.43, 8.96, 29.05], [-3.3, 9.9, 28.22], [-2.84, 8.49, 27.28], [-0.96, 7.56, 26.6], [-3.77, 1.93, 24.96], [-0.96, 7.55, 24.28], [-1.43, 8.96, 23.34], [-3.3, 9.9, 22.49], [-1.43, 8.95, 21.6], [-0.97, 7.55, 20.62], [-2.84, 8.49, 19.97], [-2.84, 3.8, 31.45], [-3.78, 1.93, 30.92], [-4.24, 3.34, 29.95], [-2.37, 2.4, 29.05], [-4.24, 3.34, 28.22], [-3.77, 1.93, 27.28], [-1.9, 0.99, 26.6], [-0.96, 2.87, 24.96], [-1.9, 0.99, 24.28], [-2.37, 2.4, 23.36], [-4.24, 3.33, 22.49], [-2.37, 2.41, 21.63], [-1.89, 0.99, 20.77], [-3.76, 1.92, 20.04], [-0.02, 4.74, 31.45], [-0.96, 2.86, 30.92], [-1.43, 4.27, 29.95], [0.45, 3.34, 29.05], [-1.43, 4.27, 28.22], [-0.96, 2.87, 27.28], [0.91, 1.93, 26.6], [1.85, 3.8, 24.96], [0.92, 1.93, 24.29], [0.45, 3.34, 23.35], [-1.43, 4.27, 22.49], [0.44, 3.33, 21.62], [0.91, 1.93, 20.68], [-0.96, 2.87, 20.04], [-0.96, 7.55, 31.45], [-1.9, 5.68, 30.92], [-2.37, 7.09, 29.95], [-0.49, 6.15, 29.05], [-2.37, 7.09, 28.22], [-1.9, 5.68, 27.28], [-0.02, 4.74, 26.6], [0.92, 6.62, 24.96], [-0.02, 4.74, 24.28], [-0.5, 6.15, 23.34], [-2.37, 7.09, 22.47], [-0.51, 6.16, 21.6], [-0.04, 4.74, 20.75], [-1.9, 5.68, 19.96], [-1.9, 0.99, 31.45], [0.91, 6.61, 30.92], [0.45, 8.02, 29.95], [2.32, 7.09, 29.05], [0.45, 8.02, 28.22], [0.91, 6.62, 27.28], [2.79, 5.68, 26.6], [-0.02, 0.05, 24.96], [2.79, 5.68, 24.29], [2.32, 7.08, 23.36], [0.44, 8.02, 22.5], [2.33, 7.08, 21.63], [2.8, 5.68, 20.65], [0.93, 6.62, 20.06], [0.91, 1.93, 31.45], [-0.02, 0.05, 30.92], [-0.49, 1.46, 29.95], [-6.12, 4.27, 29.05], [-0.49, 1.46, 28.22], [-0.02, 0.05, 27.28], [-5.65, 2.87, 26.6], [-4.71, 4.74, 24.96], [-5.65, 2.86, 24.28], [-6.11, 4.28, 23.35], [-0.49, 1.46, 22.51], [-6.12, 4.28, 21.63], [-5.66, 2.86, 20.74], [-0.03, 0.06, 20.05], [2.79, 5.68, 31.45], [1.85, 3.8, 30.92], [1.38, 5.21, 29.95], [-4.24, 8.02, 29.05], [1.38, 5.21, 28.22], [1.85, 3.8, 27.28], [-3.77, 6.62, 26.6], [-2.83, 8.49, 24.96], [-3.77, 6.62, 24.27], [-4.24, 8.02, 23.34], [1.39, 5.22, 22.49], [-4.23, 8.03, 21.59], [-3.76, 6.62, 20.66], [1.85, 3.8, 20.05]], "largest_force_eV_per_A": 0.028}, "notes_on_the_results": {"warnings": ["The joined cell has rearranged, moving an atom of Ga in TiGa₃ by 2.6 Å, and another search could end elsewhere.", "The crystals have begun to react or mix, and the values include that. These atoms have lost at least half of their shortest bonds to their own crystal, and are bonded to the other: 1 Ti of TiGa₃ (from Ga to B)."]}, "run_times": ["structure search with the learned potential PET-MAD and D3 (172 atoms): 202 s on 16 vCPUs (Intel Xeon).", "r²SCAN+rVV10 relaxation of a slab in our DFT code, 5 runs (60 to 172 atoms): 28 to 266 s each on 16 vCPUs (AMD EPYC, Intel Xeon).", "r²SCAN+rVV10 single point of a slab in our DFT code, 5 runs (60 to 172 atoms): 37 to 434 s each on 16 vCPUs (AMD EPYC, Intel Xeon)."]}